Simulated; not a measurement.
{"formula": "Ti4Co", "space_group": "I4/m", "property": "magnetic moments under pressure", "method": {"name": "r²SCAN, from cells of slightly less and more volume with the shape and atoms relaxed, at 0 K", "program": "dft", "known_error": "In our tests of r²SCAN on three strongly magnetic metals, the net moment's fall with pressure was within 12% of the measured one in two of them, but three times too small in YFe₂, and in 29 crystals whose d ln m/d ln V was 1 or more, another meta-GGA found no magnetic order in half, and typically differed by a factor of two in the rest."}, "notes": ["The remaining notes are on the crystal's structure and ground state.", "r²SCAN puts the magnetic metals Cr, Fe and Co too low in energy beside many of their compounds, so one that has been made can seem unstable, most of all where that element is among its competing phases.", "r²SCAN can give a metal moments that are too large, or that the real one lacks, and can choose the wrong order."], "structure": {"cell": {"a": 7.149, "c": 3.037}, "sites": [["Ti", "8h", 0.22, 0.4127, 0], ["Co", "2a", 0, 0, 0]], "relaxed_in": "r²SCAN", "starting_structure": "a guess, made by putting other elements into a known structure and scaling its cell"}, "values": {"log_moment_slope_with_log_volume": 3.67, "hydrostatic_bulk_modulus_GPa": 122}, "ground_state": {"method": "r²SCAN", "program": "dft", "energy_above_hull_meV_per_atom": 48, "magnetic_order": "ferrimagnetic"}, "notes_on_the_results": {"notes": ["With 2% less and more volume (steps of 0.02 in ln V), and the shape and atoms relaxed, in the same magnetic order, the pressure changes by +2.53 and −2.34 GPa, which is a bulk modulus of 122 GPa. Each 1% of volume changes a by 0.36% and c by 0.29%.", "The integral of the spin density's size, which is 0.50 μB per atom, changes by −7.20% when squeezed and by +7.47% when stretched, so d ln m/d ln V is 3.67. The net moment changes by −0.053 and +0.065 μB per formula unit."]}, "run_times": {"this_property": ["r²SCAN relaxation in a fixed cell, 5 runs (5 atoms, 1,296 k-points, spin-polarised): from 13 s to 25 s (both of those: 3 steps) on 16 vCPUs, summing to 85 s."]}}